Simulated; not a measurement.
{"formula": "EuPd3Al2", "space_group": "P6/mmm", "property": "magnetic ground state among collinear orders", "method": {"name": "r²SCAN", "program": "dft", "known_error": "On compounds whose moments are Eu's in our tests, it told rightly whether a magnet has a net moment or is an antiferromagnet in 40 of 65, gave a net moment to 25 of the 51 antiferromagnets, and gave moments to all 6 that have no magnetic order. Its competing phases and elements may have used any of our builds. Put on one zero, their energies agreed within 0.13 meV per atom in nine of ten, but about one magnetic run in fifty ended in another state."}, "notes": ["The moments are spins alone, and a site's is that within a sphere whose radius is about 0.4 of its atom's shortest bond.", "The polarisation is averaged over about 0.1 eV.", "Eu's filled 4f levels lie too high, and can add states of one spin at the Fermi level, so the polarisation may be far too large.", "r²SCAN puts Eu's filled 4f levels too high, which narrows the gap of a compound of divalent Eu or closes it, and its volume can be 5% too small.", "r²SCAN can choose the wrong magnetic order in a metal."], "caution": "Some of these results are doubtful; see the notes after them.", "values": {"magnetic_order": "ferromagnetic", "kind_of_order_is_decided_in_this_method": true, "net_moment_μB_per_formula_unit": 7.06, "magnetisation_T": 0.76, "site_moments_μB": {"Eu": 6.83}, "spin_polarisation_at_fermi_level_percent": 54, "list_of_orders": [{"order": "parallel spins", "energy_meV_per_magnetic_atom": 0}, {"order": "spins opposed in all of the Eu–Eu pairs at 3.94 Å and 2/3 at 5.64 Å", "energy_meV_per_magnetic_atom": 12.6}, {"order": "spins opposed in none of the Eu–Eu pairs at 3.94 Å and 2/3 at 5.64 Å", "energy_meV_per_magnetic_atom": 14.1}, {"order": "spins opposed in half of the Eu–Eu pairs at 3.94 Å and none at 5.64 Å", "energy_meV_per_magnetic_atom": 15.4}]}, "structure": {"cell": {"a": 5.642, "c": 3.935}, "sites": [["Eu", "1a", 0, 0, 0], ["Pd", "3g", 0.5, 0, 0.5], ["Al", "2c", "1/3", "2/3", 0]], "relaxed_in": "r²SCAN", "starting_structure": "a calculated one from the Open Quantum Materials Database"}, "ground_state": {"method": "r²SCAN", "program": "dft", "energy_above_hull_meV_per_atom": 0}, "notes_on_the_results": {"notes": ["By their coarse meshes of k-points, the list's energies can be several meV off.", "This is the lowest state found from five collinear starts. The list's distances and energies, per Eu, are from rougher runs with fewer k-points, on the structure relaxed from parallel spins. With the two compared states relaxed and with the full k-points, the best other state lies 15.3 meV per Eu higher. The list leaves out further states, from +18.0 up."]}}